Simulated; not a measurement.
{"subject": "Segregation of O as an interstitial to the coincidence interface of B20 CoSi(001) with TiN(001)", "series": ["Guests as interstitials at the coincidence interface of B20 CoSi(001) with TiN(001), in which the guest changes", "O as an interstitial at the interfaces of CoSi (B20), in which the other material or the faces that meet changes"], "method": "Plane-wave PAW r²SCAN, at a cutoff of 540 eV, with no spin–orbit coupling, zero-point energy or entropy. The periodic cell has 168 sites and one guest for every 0.77 nm² of the interface, 8.8 Å from its images. Its size is fixed, and its second interface, whose atoms are held, is 13.8 Å away across the CoSi. The learned potential PET-MAD proposed forms at the interface from 66 starts. r²SCAN relaxed 8 of those forms, mostly the likeliest to be lowest. The perfect crystal, in a cell of 128 sites, was searched likewise. One of the forms at the interface came instead from our search for this guest's hops. Throughout, the perfect crystal included, the guest is an added atom. It may prefer another sort of site, which isn't compared here. A guest beside a vacancy wasn't tried, and a large one may lie lower there. Nor was it tried on the sites of the TiN or inside that, where it may lie lower. Relaxations ran to 0.015 eV/Å, looser than the program's default, on 5 k-points with a Gaussian smearing of 0.25 eV. Each energy is a single point on 33 k-points, at a smearing of 0.15 eV, with a search for lower electronic states, extrapolated to no smearing. In those the program solves a few k-points and interpolates to the rest, which isn't its default, and the search's trials take a coarser mesh. The other cells' meshes are about as dense. The other methods are such single points on r²SCAN's lowest structures, scaled to their own volume of CoSi: PBEsol (510 eV, lengths × 1.0007) and RPBE (510 eV, lengths × 1.0174). Neighbours are an element's atoms up to 1.25 times as far as its nearest. A segregation energy is a form's energy less that of the guest's lowest form in the perfect crystal, so a negative one means that the interface binds it. Whether the guest would dissolve or precipitate isn't tested.", "known_errors": "In our tests on 6 cases at interfaces, twice the area moved the lowest segregation energy by 0.04 eV on average (8% of the mean size, and at most 0.11 eV), and the change in the work of separation by 0.07 eV on average (8% of the mean size, and at most 0.18 eV). Harder searches on other potentials found a form over 0.05 eV lower, in the bulk or at the interface, in none of 20 random cases, and on the faces in 4 of 20. None of those tests had a compound wire or SiO2. An added guest in a conducting compound has many forms. ", "lab_check": "Too few measurements could be compared to pass or fail our segregation energies at interfaces. Against the only one, a loosely measured enthalpy at Al's interface with Al₂O₃, r²SCAN bound the guest too weakly, by 57% of the measured size.", "clean_interface": {"method": "r²SCAN", "surface_cells_of_wire_and_partner": [4, 9], "angle_between_their_shortest_lattice_vectors_deg": 0.0, "wire_strain_percent": 0, "partner_principal_strains_percent": [-2.4, -2.4], "wire_thickness_A": 13.8, "partner_thickness_A": 9.1, "wire_atoms_in_a_full_layer": 16, "wire_atoms_added_at_the_interface": 0, "wires_outer_layers": [{"atoms": 16, "spacing_from_the_partners_first_layer_A": 2.68}], "pairs_across_the_interface": {"Co-N": {"shortest_A": 2.12, "within_2.36_A": {"pairs_per_nm2": 2.6, "mean_A": 2.17}}, "Co-Ti": {"shortest_A": 2.52, "within_3.43_A": {"pairs_per_nm2": 20.8, "mean_A": 2.92}}, "Si-N": {"shortest_A": 2.31}, "Si-Ti": {"shortest_A": 2.54, "within_3.25_A": {"pairs_per_nm2": 14.3, "mean_A": 2.78}}}, "work_of_separation_J_m2": 1.19, "work_of_parting_one_layer_within_the_wire_J_m2": 2.92, "doubts": ["Some of these results are doubtful; see the notes after them."], "found_by": "learned potentials' searches over translations and the number of the wire's formula units, with the lowest forms relaxed in r²SCAN. The orientation and termination were chosen, and the interface was kept sharp.", "notes_on_the_results": {"doubts": ["It has an electronic state 0.11 eV a cell below the one in which it was relaxed."]}}, "doubts": ["Some of these results are doubtful; see the notes after them."], "in_the_perfect_crystal": [{"form": "interstitial", "r²SCAN": {"nearest_site_of_the_clean_cell_A": 1.38, "guest_to_neighbours_A": {"Si": [1.7, 1.72], "Co": [1.83, 1.87]}, "guest_Voronoi_volume_A3": 7.9, "largest_move_of_the_host_A": 0.35, "guest_Bader_charge_e": -1.62}}, {"form": "interstitial", "r²SCAN": {"nearest_site_of_the_clean_cell_A": 1.24, "guest_to_neighbours_A": {"Si": [1.66, 1.89], "Co": [1.83, 1.94]}, "guest_Voronoi_volume_A3": 7.8, "largest_move_of_the_host_A": 0.46, "guest_Bader_charge_e": -1.56, "above_the_lowest_eV": 1.09}}], "at_the_interface": [{"form": "interstitial, 0.7 Å from the plane", "such_places_per_nm2": 1.3, "r²SCAN": {"nearest_site_of_the_clean_cell_A": 1.49, "guest_to_neighbours_A": {"Si": [1.77, 1.8], "Co": [2.0], "Ti": [2.02]}, "guest_Voronoi_volume_A3": 9.9, "largest_move_of_the_host_A": 0.69, "guest_Bader_charge_e": -1.61, "segregation_energy_eV": -3.59}}, {"form": "interstitial, 0.5 Å from the plane", "such_places_per_nm2": 1.3, "r²SCAN": {"nearest_site_of_the_clean_cell_A": 1.53, "guest_to_neighbours_A": {"Si": [1.65], "Ti": [1.88], "Co": [1.91]}, "guest_Voronoi_volume_A3": 10.4, "largest_move_of_the_host_A": 0.37, "guest_Bader_charge_e": -1.46, "segregation_energy_eV": -3.43}}, {"form": "interstitial, 0.5 Å from the plane", "such_places_per_nm2": 1.3, "r²SCAN": {"nearest_site_of_the_clean_cell_A": 1.54, "guest_to_neighbours_A": {"Si": [1.7], "Co": [1.89], "Ti": [2.01, 2.01]}, "guest_Voronoi_volume_A3": 9.0, "largest_move_of_the_host_A": 0.27, "guest_Bader_charge_e": -1.47, "segregation_energy_eV": -3.39}}, {"form": "interstitial, 0.6 Å from the plane", "such_places_per_nm2": 1.3, "r²SCAN": {"nearest_site_of_the_clean_cell_A": 1.5, "guest_to_neighbours_A": {"Si": [1.77, 1.81], "Ti": [1.97], "Co": [1.97]}, "guest_Voronoi_volume_A3": 9.8, "largest_move_of_the_host_A": 0.62, "guest_Bader_charge_e": -1.59, "segregation_energy_eV": -3.22}}, {"form": "interstitial, 0.7 Å from the plane", "such_places_per_nm2": 1.3, "r²SCAN": {"nearest_site_of_the_clean_cell_A": 1.54, "guest_to_neighbours_A": {"Si": [1.7], "Co": [1.95, 1.97], "Ti": [2.06]}, "guest_Voronoi_volume_A3": 9.5, "largest_move_of_the_host_A": 0.48, "guest_Bader_charge_e": -1.44, "segregation_energy_eV": -3.17}}, {"form": "interstitial, 0.6 Å from the plane", "such_places_per_nm2": 1.3, "r²SCAN": {"nearest_site_of_the_clean_cell_A": 1.45, "guest_to_neighbours_A": {"Si": [1.68], "Co": [1.93, 2.03], "Ti": [1.95]}, "guest_Voronoi_volume_A3": 10.0, "largest_move_of_the_host_A": 0.54, "guest_Bader_charge_e": -1.45, "segregation_energy_eV": -3.03}}], "lowest_form": {"segregation_energy_eV": {"r²SCAN": -3.59, "RPBE": -3.33}, "agreement": "The methods agree on the sign. In r²SCAN and RPBE the interface binds the guest. They span 0.26 eV, or 7% of the largest."}, "cohesion": {"method": "The cell is parted between its two materials by 13 Å of vacuum, with a dipole correction, and relaxed. The change in the work of separation is the guest's energy on the faces less that in its lowest form at the interface (Rice and Wang's measure), so a positive one strengthens it and a negative one embrittles it. This is ideal brittle parting, with no plasticity, and it matters only as far as the guest gathers there. r²SCAN relaxed 5 of the potential's forms on the faces. The two materials stay joined at the cell's second interface.", "lab_check": "This sort missed its lab check, of the sign of a guest's effect on adhesion. With the guest in the lowest form that counted on either face, r²SCAN (in some cases r²SCAN+rVV10) had the right sign in 12 of 13 cases where it lowers a measured adhesion, and in 6 of 11 where it raises one (3 of 11 before we found values on oxides' faces unsound, and stopped counting them). With the guest kept on the wire's face those were 9 of 13 and 9 of 11. Most of the measurements are loose, and a bare face can be far more reactive than a real one.", "doubts": ["Some of these results are doubtful; see the notes after them."], "with_the_guest_on_the_face_of_the_wire": {"form": "added, 1.0 Å beyond the outermost plane of the face of CoSi", "r²SCAN": {"guest_to_neighbours_A": {"Si": [1.73, 1.82], "Co": [2.0]}, "largest_move_of_the_host_A": 0.33, "guest_Bader_charge_e": -1.57, "change_in_work_function_eV": 0.15, "segregation_energy_eV": -4.06}, "change_in_work_of_separation_eV_per_guest": {"r²SCAN": -0.47, "RPBE": -0.63}, "at_this_coverage": {"r²SCAN": {"J_m2": -0.1, "percent_of_the_clean_work": -8.2}}, "agreement": "The methods agree on the sign. In r²SCAN and RPBE it lowers the work of this parting, which isn't the easiest. They span 0.16 eV, or 25% of the largest."}, "with_the_guest_on_the_face_of_the_other_material": {"form": "added, 2.1 Å beyond the outermost plane of the face of TiN", "r²SCAN": {"guest_to_neighbours_A": {"Ti": [1.63]}, "largest_move_of_the_host_A": 0.74, "guest_Bader_charge_e": -0.96, "change_in_work_function_eV": 1.4, "segregation_energy_eV": -4.55}, "change_in_work_of_separation_eV_per_guest": {"r²SCAN": -0.96, "RPBE": -1.15}, "at_this_coverage": {"r²SCAN": {"J_m2": -0.2, "percent_of_the_clean_work": -16.8}}, "agreement": "The methods agree on the sign. In r²SCAN and RPBE it lowers the work of separation of the interface. They span 0.19 eV, or 17% of the largest."}, "notes_on_the_results": {"doubts": ["In r²SCAN and RPBE, on the faces, the cell without the guest is magnetic, which may be an artefact."]}}, "structure": {"about": "The lowest form at the interface, relaxed in r²SCAN, in Å, from the guest outwards. The interface is normal to z.", "cell": [[8.764, 0.0, 0.0], [0.0, 8.764, 0.0], [0.374, -0.217, 22.942]], "atoms": "O 0.00 0.00 0.00; Si 0.25 1.67 -0.55; Si -1.22 -0.62 -1.17; Co 1.45 -1.38 0.08; Ti 0.17 -0.04 2.02; N -1.29 1.41 2.00; N -1.30 -1.52 2.01; Co -2.01 1.56 -1.38; Si 1.13 0.22 -2.69; N 1.66 -1.48 1.95; N 1.69 1.39 2.02; Si 0.14 -3.03 -0.64; Co 2.42 1.54 -1.33; Co 0.23 -1.89 -2.57; Ti -2.72 -0.05 1.89; Co -3.35 -0.70 -0.51; Ti 0.18 2.85 1.99; Si 3.21 -0.67 -1.18; Ti 3.17 -0.01 1.49; Ti 0.14 -3.00 1.97; Co 0.22 2.44 -2.65; Co -1.04 0.22 -3.47; Co -2.01 -2.88 -1.35; Co 1.16 3.73 -0.29; Si -1.14 3.72 -1.15; Co 2.42 -2.97 -1.42; N 0.18 -0.04 4.09; Si -3.32 0.20 -2.65; Ti -2.77 -2.98 1.50; Ti -2.73 2.89 1.86; Si -4.14 1.49 -0.45; Si -1.93 -1.99 -3.47; Ti 3.13 2.85 1.45; Ti -1.28 1.43 4.11; Ti -1.31 -1.53 4.10; Ti 1.67 -1.49 4.04; Ti 1.67 1.41 4.07; Si -1.93 2.39 -3.47; Ti 3.10 -2.97 1.83; Si 2.45 -2.00 -3.48; Co 3.32 0.23 -3.52; N -4.19 1.42 1.98; Si 2.47 2.38 -3.48; N -2.76 -0.04 4.04; N 1.64 4.28 1.74; N -4.23 -1.49 2.02; Co -3.30 3.64 -0.51; N -1.30 4.34 1.98; N 0.19 2.88 4.05; Co 1.13 -0.68 -4.81; N 0.19 -2.97 4.04; Si 0.26 1.54 -4.85; Si 3.30 3.71 -1.21; Si 1.09 -4.22 -2.68; Si -4.20 -2.94 -0.59; N 3.11 -0.05 4.13; Co -4.19 -1.96 -2.65; Co -4.18 2.42 -2.66; Co -1.04 -4.13 -3.51; Si 0.26 -2.82 -4.84; N -2.76 2.88 4.03; N -2.76 -2.97 4.07; Si -1.11 -0.64 -5.65; Co -3.25 -0.67 -4.80; N 3.10 2.88 4.07; N 3.09 -2.97 4.01; Si -3.29 -4.21 -2.67; Ti -4.22 -1.51 4.02; Ti -4.23 1.43 4.08; Ti 1.67 4.32 4.01; Ti -1.31 -4.41 4.05; Co 1.13 3.69 -4.81; Ti 0.18 -0.04 6.21; Co -1.97 1.50 -5.70; Co 2.40 1.50 -5.71; N -4.24 4.33 2.03; Co 3.34 -4.15 -3.55; N -1.29 1.43 6.23; N -1.29 -1.50 6.22; Si -4.12 1.55 -4.85; Si 3.28 -0.64 -5.66; N 1.64 -1.49 6.25; N 1.64 1.42 6.29; Co -1.97 -2.88 -5.70; Ti -2.77 -0.05 6.20; Co 2.40 -2.88 -5.70; Ti 0.20 2.92 6.19; Si -1.11 3.74 -5.66; Co -3.25 3.70 -4.81; Ti 0.19 -2.98 6.20; Si -4.12 -2.82 -4.86; Ti 3.10 -0.03 6.31; Si 1.08 0.17 -7.04; Co 0.21 -1.96 -6.98; Ti -4.21 4.34 4.02; Ti -2.74 2.90 6.21; Co 0.21 2.41 -6.99; Ti -2.74 -2.96 6.25; Si 3.27 3.73 -5.67; Ti 3.07 2.89 6.27; Ti 3.07 -2.96 6.23; N -4.22 1.43 6.27; N -4.22 -1.50 6.28; N 1.64 -4.42 6.14; N -1.28 -4.41 6.23; Si -3.29 0.17 -7.04; Co -1.06 0.21 -7.90; Si 1.09 -4.21 -7.02; Si -1.93 -2.01 -7.84; Co -4.16 -1.96 -6.98; Si -1.93 2.35 -7.85; Si 2.46 -2.01 -7.83; Co -4.16 2.40 -6.99; Ti -1.31 1.43 8.28; N 0.13 -0.03 8.51; Ti -1.29 -1.48 8.29; Si 2.46 2.35 -7.85; Co 3.33 0.22 -7.90; N -2.76 -0.03 8.28; Ti 1.62 -1.51 8.44; N -4.22 -4.42 6.24; Ti 1.61 1.44 8.47; N 0.21 2.92 8.24; N 0.22 -2.97 8.24; Si -3.29 -4.21 -7.03; Co -1.06 -4.17 -7.88; N 3.11 -0.03 8.43; N -2.75 2.92 8.29; N -2.76 -2.98 8.30; Co 1.14 -0.69 -9.17; N 3.07 -2.96 8.27; N 3.07 2.91 8.30; Si 0.28 1.52 -9.22; Ti -4.17 1.44 8.37; Co 3.33 -4.17 -7.88; Ti -4.18 -1.50 8.44; Si 0.25 -2.84 -9.20; Ti -1.26 -4.41 8.53; Co -3.25 -0.70 -9.19; Co 1.15 3.67 -9.15; Ti 1.63 -4.40 8.92; Si -1.12 -0.65 -10.07; Si -4.10 1.51 -9.25; Ti -4.21 -4.41 8.38; Co -3.24 3.67 -9.16; Co -1.97 1.45 -10.10; Co 2.43 1.46 -10.10; Si -4.12 -2.85 -9.23; Co -0.62 0.02 10.53; Si 3.27 -0.65 -10.06; Co -1.99 -2.89 -10.04; Co 2.41 -2.87 -9.99; Si -1.10 3.70 -10.00; Co 3.47 0.01 10.40; Si -1.54 2.24 10.79; Si -1.56 -2.20 10.80; Si 3.31 3.71 -9.99; Si 2.83 2.30 10.78; Si 2.79 -2.28 10.80; Co 0.24 -1.96 -11.30; Si 1.07 0.18 -11.45; Co 0.27 2.40 -11.32; Co -0.67 -4.34 10.84; Si -2.95 -0.02 11.33; Si 1.11 -4.20 -11.38; Co -4.19 -1.91 -11.37; Co 3.69 -4.35 10.89; Co -4.14 2.37 -11.37; Si -2.90 -4.43 11.37"}, "notes_on_the_results": {"doubts": ["r²SCAN gives CoSi moments here that are probably that functional's error, and which have moved its values at such interfaces by up to about 30%. So the other methods are the better guide.", "In r²SCAN, in the perfect crystal, the final single point has forces of up to 0.46 eV/Å, so the form may lie somewhat lower.", "In r²SCAN, at the interface, the final single point has forces of up to 0.53 eV/Å, so the form may lie somewhat lower.", "In r²SCAN, at the interface, the cell without the guest is magnetic, which may be an artefact.", "In PBEsol, at the interface, there's no value. Another form or spin state lies over 0.05 eV below r²SCAN's lowest there, in that method."]}, "run_times": ["relaxations with the learned potential PET-MAD, which propose the guest's sites, 4 runs (128 to 168 atoms): 228 to 611 s each on 16 vCPUs (AMD EPYC, AMD EPYC 9755).", "r²SCAN relaxation, 18 runs (128 to 169 atoms): 108 to 1,038 s each on 8 vCPUs (AMD EPYC, AMD EPYC 9755, Intel Xeon).", "r²SCAN single point, with a search for lower electronic states, in the DFT code, 10 runs (128 to 169 atoms): 33 to 254 s each on one H200.", "r²SCAN single point, with a search for lower electronic states, in the DFT code, 3 runs (129 to 169 atoms): 67 to 256 s each on one H100.", "PBEsol stresses of the perfect crystal, for its lattice, in the DFT code (8 atoms): 11 s on 16 vCPUs (AMD EPYC).", "PBEsol single point, with a search for lower electronic states, in the DFT code, 5 runs (128 to 169 atoms): 20 to 35 s each on one H200.", "RPBE stresses of the perfect crystal, for its lattice, in the DFT code (8 atoms): 11 s on 16 vCPUs (AMD EPYC).", "RPBE single point, with a search for lower electronic states, in the DFT code, 4 runs (128 to 169 atoms): 26 to 40 s each on one H100.", "r²SCAN single point, with a search for lower electronic states, in the DFT code, in which at least one calculation stopped for want of memory (168 atoms): 5,678 s on 16 vCPUs (Intel Xeon).", "PBEsol single point, with a search for lower electronic states, in the DFT code, 2 runs (169 atoms): 39 to 47 s each on one H100.", "RPBE single point, with a search for lower electronic states, in the DFT code, 3 runs (168 to 169 atoms): 23 to 35 s each on one H200.", "r²SCAN relaxation, 2 runs (168 to 169 atoms): 38 to 40 s each on one H200.", "r²SCAN relaxation, 6 runs (168 to 169 atoms): 41 to 55 s each on one H100."]}